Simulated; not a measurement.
{"subject": "A step of wet etching: the Ge–O bond of GeH₂(SiH₃)–OH, attacked in water by H₃PO₄, with 3 further water molecules", "context": "The cluster is a free molecule that stands for one site of SiGe, with no lattice to hold it. The etchant is met in hot phosphoric acid. Clusters and etchants are crossed systematically, so this needn't be a workable etch, and one step's rate isn't a film's etch rate.", "cluster_smiles": "[SiH3][GeH2:1][OH:2]", "etchant_smiles": "[OH:3]P(O)(O)=O", "numbered_atoms": "1 is the centre, 2 leaves it, and 3 or an atom like it attacks. Protons on N, O, S and halogens are free to move, so the names are of the starting forms.", "total_charge": 0, "method": {"search": "A learned potential (OrbMol-v2), with a correction for the solvent that we fitted to DFT, searched at random for the complexes, intermediates and saddles, with protons passing directly or by way of the other molecules. It kept only paths on which the named etchant breaks the named bond, though a water may bind the centre too, and which leave the cluster's other bonds whole. So an attack by another of the molecules, on another bond or on a capping group may be faster. Most of that search ran on a quicker network that we taught to copy the potential, which then refined the lowest. All structures are closed shells, so no path by way of radicals, or of the solid's own electrons and holes, was searched.", "structures_and_vibrations": "B3LYP-D4 in PySCF, in a C-PCM continuum of water with SMD's radii (but at least 2 Å for metals), then converged the lowest candidates, followed each saddle downhill to both its ends by relaxations in short steps, and gave the vibrations, by differences of its forces. Its basis is def2-SVP on H to F, and def2-TZVP on heavier atoms without the main groups' f functions, with diffuse functions on N, chalcogens and halogens. Every structure, vibration and energy here is from DFT or beyond. ", "energies": "Final energies are single points by PySCF, in the def2-TZVPD basis with density fitting, in SMD's continuum of water at 25 °C, with SMD18's radii for Br and I and at least 2 Å for each metal. Elements past Kr have def2's scalar-relativistic core potentials, and there is no other relativity, no spin–orbit coupling and no counterpoise correction. The second continuum is C-PCM, with 1.2 times the van der Waals radii (1.32 Å for H, and at least 2.4 Å for metals) and no surface tensions. The values in a vacuum are on the same structures. There most ions with two or more negative charges don't bind their last electrons, which only the basis holds in. CCSD(T) is a composite estimate of its basis limit in a vacuum, with ωB97M-V's solvation energy added: Hartree–Fock in quadruple zeta, MP2's correlation extrapolated from triple and quadruple zeta (both by PySCF), and Psi4's DLPNO-CCSD(T) less its local MP2 in triple zeta, with its normal cut-offs, but for a tight one on pairs and looser ones on triples. The bases are jun-cc-pV(n+d)Z for H, B to F and Al to Cl, cc-pwCVnZ for the d block, and aug-cc-pwCVnZ less its highest diffuse shell for the heavier p block, with core potentials from Cu on. The d block's outer cores and the heavier p block's d shells are correlated, and other cores are frozen. On 14 small reactions of ours, the local approximation was 0.014 eV (0.6% of their mean size) from canonical CCSD(T) on average, and at most 0.04 eV (3%), and bound every complex a little too weakly.", "charges_and_bond_orders": "Charges, Wiberg's bond orders (both in intrinsic atomic orbitals) and frontier levels are ωB97M-V's in SMD. Atoms are numbered by their lines in that point's own structure, and angles are in degrees.", "free_energies": "A free energy adds to each method's energy the zero-point and thermal terms of a rigid rotor and harmonic oscillator, with Grimme's free-rotor entropy for soft modes, at 1 mol/L. Each state is the lowest arrangement that was found for it, with no symmetry number or entropy of conformers, so values are for one bond. Changes of conformer and of hydrogen bonds, the moves of protons away from an intermediate's centre or within the reactants' and products' complexes, and a metal's uptake of water are all taken to be fast.", "barriers_and_rates": "The barrier is the largest rise in free energy along the path, from the separate reactants, their complex, or any intermediate that is reached before that rise's top. B3LYP-D4, with estimated thermal terms, judges which minima off the path are so reached. But where such a minimum seemed deep enough to raise the barrier, and its way in lay within about 30 kJ/mol of that top, ωB97M-V at 25 °C settles it for all methods. Every method's barrier is along the path that is lowest by ωB97M-V, which needn't be its own lowest. Rates are Eyring's, with no tunnelling or recrossing. The continuum is that of pure water at 25 °C at every temperature, which is a rough stand-in for a hot or concentrated bath, and its own entropy is counted in the energy. Bringing molecules together costs a gas's entropy here, so a barrier from the separate reactants probably grows too fast with temperature, by roughly 15 kJ/mol in 100 K, and these rates give no reliable activation energy."}, "known_errors": "These calculations missed their check against measurements, in every method. On 31 measured rates of molecules in water, ωB97M-V's barriers are 13 kJ/mol (17%) off on average, which is over a hundredfold in rate. It orders 49 of 53 clearly different pairs of molecules' rates rightly, but its differences are about as far off as the measured ones are large. Against 19 etch rates of Si, Ge and their compounds, each taken as one site's barrier, it's 27 kJ/mol (30%) off, and orders only 16 of 21 clear pairs rightly, so it doesn't predict selectivities. Its 22 activation energies are 30 kJ/mol (51%) too low on average. No molecule tested an oxidation, fluoride's attack on Si, or any bond of Si or Ge but Si–O, and nothing tested HfO₂, ZrO₂, a low-k film or any III–V compound but AlN. In our own tests, three new searches in place of the one, with an earlier and less thorough way of following them up, moved 102 barriers by 4 kJ/mol (6%) on average, 13 of them by over 10, and by at most 26. Converging and vibrating the structures again in a triple-zeta basis on every atom moved 21 smaller cases' barriers by 1.2 kJ/mol (1.4%) on average, and by at most 4. The forces leave out the grid's response. Adding it, on a finer grid, moved 34 structures' free energies by 0.3 kJ/mol on average (0.4% of a typical barrier), and by at most 3.", "separate_reactants": {"about": "The zero of every level is the cluster alone at 1 mol/L, and the etchant together with its waters at 1 mol/L, each in the continuum.", "cluster": {"centre": "Ge2", "centre's_charge": 0.67, "centre's_neighbours": [{"atoms": "Ge2–O1", "group": "OH, which leaves", "length_ang": 1.836, "bond_order": 0.74, "charge": -0.9, "hydrogen_bonds_accepted": 0}, {"atoms": "Ge2–Si3", "group": "SiH₃", "length_ang": 2.39, "bond_order": 0.98, "charge": 0.43, "angle_from_the_leaving_atom": 104}, {"atoms": "Ge2–H5", "group": "H", "length_ang": 1.544, "bond_order": 0.93, "charge": -0.11, "angle_from_the_leaving_atom": 107}, {"atoms": "Ge2–H6", "group": "H", "length_ang": 1.544, "bond_order": 0.93, "charge": -0.11, "angle_from_the_leaving_atom": 107}], "highest_filled_eV": -10.157, "lowest_empty_eV": 1.017}, "etchant_with_its_waters": {"molecules": "H₃PO₄ + 3 H₂O", "highest_filled_eV": -11.023, "imaginary_modes_counted_as_real_per_cm": ["14i"]}}, "mechanism": "associative: the centre takes a new group, and the bond breaks afterwards", "lowest_path_found": [{"point": "the reactants' complex", "molecules": "H₃PO₄ + GeSiH₆O + 3 H₂O", "free_energy_at_25_C_kJ_per_mol": {"ωB97M-V": 17.2, "PBE0-D3(BJ)": 11.5, "r²SCAN-D4": 11.7, "LC-ωPBE-D3(BJ)": 16.3, "ωB97M-V in C-PCM": 21.5}, "energy_without_thermal_terms_by_ωB97M-V_kJ_per_mol": -50.1, "centre": "Ge2", "centre's_charge": 0.65, "centre's_neighbours": [{"atoms": "Ge2–O3", "group": "OH, which leaves", "length_ang": 1.866, "bond_order": 0.68, "charge": -0.79, "hydrogen_bonds_accepted": 2}, {"atoms": "Ge2–Si1", "group": "SiH₃", "length_ang": 2.398, "bond_order": 0.98, "charge": 0.44, "angle_from_the_leaving_atom": 107}, {"atoms": "Ge2–H15", "group": "H", "length_ang": 1.54, "bond_order": 0.94, "charge": -0.1, "angle_from_the_leaving_atom": 105}, {"atoms": "Ge2–H16", "group": "H", "length_ang": 1.54, "bond_order": 0.95, "charge": -0.08, "angle_from_the_leaving_atom": 104}]}, {"point": "saddle 1", "what": "Between the two ends of its descents, Ge2–O8 forms and H22 moves from O9 to O3.", "unstable_mode_per_cm": "309i", "that_mode_mostly_changes": ["O3–H22", "O9–H22"], "free_energy_at_25_C_kJ_per_mol": {"ωB97M-V": 46.4, "PBE0-D3(BJ)": 44.8, "r²SCAN-D4": 42.0, "LC-ωPBE-D3(BJ)": 45.0, "ωB97M-V in C-PCM": 50.8}, "energy_without_thermal_terms_by_ωB97M-V_kJ_per_mol": -10.0, "centre": "Ge2", "centre's_charge": 0.62, "centre's_neighbours": [{"atoms": "Ge2–O3", "group": "OH, which leaves", "length_ang": 1.955, "bond_order": 0.53, "charge": -0.8, "hydrogen_bonds_accepted": 1}, {"atoms": "Ge2–Si1", "group": "SiH₃", "length_ang": 2.385, "bond_order": 0.98, "charge": 0.43, "angle_from_the_leaving_atom": 102}, {"atoms": "Ge2–O8", "group": "O(P)", "length_ang": 2.446, "bond_order": 0.18, "charge": -1.04, "hydrogen_bonds_accepted": 0, "angle_from_the_leaving_atom": 173}, {"atoms": "Ge2–H15", "group": "H", "length_ang": 1.526, "bond_order": 0.95, "charge": -0.09, "angle_from_the_leaving_atom": 92}, {"atoms": "Ge2–H16", "group": "H", "length_ang": 1.534, "bond_order": 0.95, "charge": -0.08, "angle_from_the_leaving_atom": 100}], "other_changing_bonds": [{"atoms": "O3–H22", "length_ang": 1.306, "bond_order": 0.34}, {"atoms": "O9–H22", "length_ang": 1.133, "bond_order": 0.5}]}, {"point": "intermediate 1", "what": "an adduct", "molecules": "GeSiH₉PO₅ + 3 H₂O", "free_energy_at_25_C_kJ_per_mol": {"ωB97M-V": 9.3, "PBE0-D3(BJ)": 13.0, "r²SCAN-D4": 11.1, "LC-ωPBE-D3(BJ)": 12.6, "ωB97M-V in C-PCM": 1.8}, "energy_without_thermal_terms_by_ωB97M-V_kJ_per_mol": -55.7, "centre": "Ge2", "centre's_charge": 0.61, "centre's_neighbours": [{"atoms": "Ge2–O3", "group": "OH₂, which leaves", "length_ang": 2.483, "bond_order": 0.18, "charge": -0.76, "hydrogen_bonds_accepted": 0}, {"atoms": "Ge2–Si1", "group": "SiH₃", "length_ang": 2.387, "bond_order": 0.98, "charge": 0.44, "angle_from_the_leaving_atom": 82}, {"atoms": "Ge2–O8", "group": "O(P)", "length_ang": 1.965, "bond_order": 0.5, "charge": -0.97, "hydrogen_bonds_accepted": 0, "angle_from_the_leaving_atom": 176}, {"atoms": "Ge2–H15", "group": "H", "length_ang": 1.528, "bond_order": 0.94, "charge": -0.09, "angle_from_the_leaving_atom": 80}, {"atoms": "Ge2–H16", "group": "H", "length_ang": 1.531, "bond_order": 0.95, "charge": -0.07, "angle_from_the_leaving_atom": 86}]}, {"point": "held point 1", "what": "No lower saddle was found for this part, in which Ge2–O3 breaks. In its place this is the structure relaxed with Ge2–O3 held apart, from which DFT falls to the bonded side when it's let go.", "force_left_on_that_bond_eV_per_ang": 0.08, "free_energy_at_25_C_kJ_per_mol": {"ωB97M-V": 13.8, "PBE0-D3(BJ)": 15.1, "r²SCAN-D4": 15.6, "LC-ωPBE-D3(BJ)": 14.4, "ωB97M-V in C-PCM": 9.9}, "energy_without_thermal_terms_by_ωB97M-V_kJ_per_mol": -43.2, "centre": "Ge2", "centre's_charge": 0.63, "centre's_neighbours": [{"atoms": "Ge2–O3", "group": "OH₂, which leaves", "length_ang": 3.457, "bond_order": 0, "charge": -0.83, "hydrogen_bonds_accepted": 0}, {"atoms": "Ge2–Si1", "group": "SiH₃", "length_ang": 2.393, "bond_order": 0.97, "charge": 0.44, "angle_from_the_leaving_atom": 74}, {"atoms": "Ge2–O8", "group": "O(P)", "length_ang": 1.886, "bond_order": 0.6, "charge": -0.94, "hydrogen_bonds_accepted": 0, "angle_from_the_leaving_atom": 166}, {"atoms": "Ge2–H15", "group": "H", "length_ang": 1.534, "bond_order": 0.95, "charge": -0.08, "angle_from_the_leaving_atom": 66}, {"atoms": "Ge2–H16", "group": "H", "length_ang": 1.534, "bond_order": 0.96, "charge": -0.07, "angle_from_the_leaving_atom": 92}]}, {"point": "the products' complex", "molecules": "GeSiH₇PO₄ + 4 H₂O", "free_energy_at_25_C_kJ_per_mol": {"ωB97M-V": -2.2, "PBE0-D3(BJ)": -6.5, "r²SCAN-D4": -6.3, "LC-ωPBE-D3(BJ)": -3.6, "ωB97M-V in C-PCM": -6.5}, "energy_without_thermal_terms_by_ωB97M-V_kJ_per_mol": -64.6, "centre": "Ge2", "centre's_charge": 0.65, "centre's_neighbours": [{"atoms": "Ge2–O3", "group": "OH₂, which leaves", "length_ang": 4.263, "bond_order": 0, "charge": -0.76, "hydrogen_bonds_accepted": 1}, {"atoms": "Ge2–Si1", "group": "SiH₃", "length_ang": 2.393, "bond_order": 0.97, "charge": 0.43}, {"atoms": "Ge2–O4", "group": "O(P)", "length_ang": 1.872, "bond_order": 0.62, "charge": -0.94, "hydrogen_bonds_accepted": 0}, {"atoms": "Ge2–H15", "group": "H", "length_ang": 1.535, "bond_order": 0.95, "charge": -0.07}, {"atoms": "Ge2–H16", "group": "H", "length_ang": 1.537, "bond_order": 0.95, "charge": -0.09}]}], "barrier": {"at_25_C_kJ_per_mol": {"ωB97M-V": 46.4, "PBE0-D3(BJ)": 44.8, "r²SCAN-D4": 42.0, "LC-ωPBE-D3(BJ)": 45.0, "ωB97M-V in C-PCM": 50.8}, "range_over_the_methods_kJ_per_mol": 8.8, "that_range_as_percent_of_ωB97M-V's_barrier": 19, "by_ωB97M-V_it_runs": "from the separate reactants to saddle 1", "its_parts_by_ωB97M-V_kJ_per_mol": {"energy_in_a_vacuum": -54.3, "the_continuum": 44.2, "zero_point_energy": 3.2, "thermal_enthalpy": -0.8, "minus_T_times_entropy": 54.1}, "the_same_rise_by_the_structures'_B3LYP-D4_kJ_per_mol": 46.2}, "rates": [{"celsius": 25, "barrier_by_ωB97M-V_kJ_per_mol": 46.4, "log10_of_the_rate_per_second_with_1_mol_per_L_of_etchant": {"ωB97M-V": 4.7, "PBE0-D3(BJ)": 4.9, "r²SCAN-D4": 5.4, "LC-ωPBE-D3(BJ)": 4.9, "ωB97M-V in C-PCM": 3.9}, "log10_of_the_dilute_rate_constant_from_the_separate_reactants_by_ωB97M-V_L_per_mol_s": 4.7}, {"celsius": 80, "barrier_by_ωB97M-V_kJ_per_mol": 56.7, "log10_of_the_rate_per_second_with_1_mol_per_L_of_etchant": {"ωB97M-V": 4.5, "PBE0-D3(BJ)": 4.7, "r²SCAN-D4": 5.1, "LC-ωPBE-D3(BJ)": 4.7, "ωB97M-V in C-PCM": 3.8}}, {"celsius": 160, "barrier_by_ωB97M-V_kJ_per_mol": 71.7, "log10_of_the_rate_per_second_with_1_mol_per_L_of_etchant": {"ωB97M-V": 4.3, "PBE0-D3(BJ)": 4.5, "r²SCAN-D4": 4.9, "LC-ωPBE-D3(BJ)": 4.5, "ωB97M-V in C-PCM": 3.8}}], "another_path": {"mechanism": "associative: the centre takes a new group, and the bond breaks afterwards", "points": ["the reactants' complex", {"point": "held point 2", "what": "No lower saddle was found for this part, in which Ge2–O6 forms and H18 moves from O11 to O3. In its place this is the structure relaxed with Ge2–O6 held apart, from which DFT falls to the bonded side when it's let go.", "force_left_on_that_bond_eV_per_ang": 0.01, "free_energy_at_25_C_kJ_per_mol": {"ωB97M-V": 60.8, "PBE0-D3(BJ)": 55.2, "r²SCAN-D4": 53.5, "LC-ωPBE-D3(BJ)": 57.7, "ωB97M-V in C-PCM": 78.5}, "energy_without_thermal_terms_by_ωB97M-V_kJ_per_mol": -2.4, "centre": "Ge2", "centre's_charge": 0.64, "centre's_neighbours": [{"atoms": "Ge2–O3", "group": "OH, which leaves", "length_ang": 1.879, "bond_order": 0.66, "charge": -0.8, "hydrogen_bonds_accepted": 1}, {"atoms": "Ge2–Si1", "group": "SiH₃", "length_ang": 2.389, "bond_order": 0.98, "charge": 0.45, "angle_from_the_leaving_atom": 101}, {"atoms": "Ge2–O6", "group": "OH(P)", "length_ang": 3.46, "bond_order": 0, "charge": -0.88, "hydrogen_bonds_accepted": 0, "angle_from_the_leaving_atom": 153}, {"atoms": "Ge2–H15", "group": "H", "length_ang": 1.533, "bond_order": 0.94, "charge": -0.1, "angle_from_the_leaving_atom": 104}, {"atoms": "Ge2–H16", "group": "H", "length_ang": 1.54, "bond_order": 0.95, "charge": -0.08, "angle_from_the_leaving_atom": 104}]}, {"point": "intermediate 2", "what": "an adduct", "molecules": "GeSiH₉PO₅ + 3 H₂O", "free_energy_at_25_C_kJ_per_mol": {"ωB97M-V": 49.5, "PBE0-D3(BJ)": 51.8, "r²SCAN-D4": 49.0, "LC-ωPBE-D3(BJ)": 52.9, "ωB97M-V in C-PCM": 53.7}, "energy_without_thermal_terms_by_ωB97M-V_kJ_per_mol": -12.5, "centre": "Ge2", "centre's_charge": 0.61, "centre's_neighbours": [{"atoms": "Ge2–O3", "group": "OH₂, which leaves", "length_ang": 2.345, "bond_order": 0.23, "charge": -0.71, "hydrogen_bonds_accepted": 0}, {"atoms": "Ge2–Si1", "group": "SiH₃", "length_ang": 2.383, "bond_order": 0.98, "charge": 0.46, "angle_from_the_leaving_atom": 86}, {"atoms": "Ge2–O4", "group": "OH(P)", "length_ang": 2.05, "bond_order": 0.4, "charge": -0.81, "hydrogen_bonds_accepted": 0, "angle_from_the_leaving_atom": 177}, {"atoms": "Ge2–H15", "group": "H", "length_ang": 1.53, "bond_order": 0.95, "charge": -0.07, "angle_from_the_leaving_atom": 88}, {"atoms": "Ge2–H16", "group": "H", "length_ang": 1.527, "bond_order": 0.95, "charge": -0.07, "angle_from_the_leaving_atom": 84}]}, {"point": "saddle 2", "what": "Between the two ends of its descents, Ge2–O3 breaks and H20 moves from O7 to O9.", "unstable_mode_per_cm": "516i", "that_mode_mostly_changes": ["O9–H20", "O7–H20"], "free_energy_at_25_C_kJ_per_mol": {"ωB97M-V": 48.7, "PBE0-D3(BJ)": 47.5, "r²SCAN-D4": 43.2, "LC-ωPBE-D3(BJ)": 49.2, "ωB97M-V in C-PCM": 55.6}, "energy_without_thermal_terms_by_ωB97M-V_kJ_per_mol": -6.6, "note": "By ωB97M-V, with the thermal terms, it lies under a neighbouring minimum, and so is no barrier from that side.", "centre": "Ge2", "centre's_charge": 0.61, "centre's_neighbours": [{"atoms": "Ge2–O3", "group": "OH₂, which leaves", "length_ang": 2.49, "bond_order": 0.17, "charge": -0.73, "hydrogen_bonds_accepted": 0}, {"atoms": "Ge2–Si1", "group": "SiH₃", "length_ang": 2.384, "bond_order": 0.98, "charge": 0.46, "angle_from_the_leaving_atom": 83}, {"atoms": "Ge2–O7", "group": "OH(P)", "length_ang": 1.98, "bond_order": 0.47, "charge": -0.85, "hydrogen_bonds_accepted": 0, "angle_from_the_leaving_atom": 176}, {"atoms": "Ge2–H15", "group": "H", "length_ang": 1.531, "bond_order": 0.95, "charge": -0.08, "angle_from_the_leaving_atom": 82}, {"atoms": "Ge2–H16", "group": "H", "length_ang": 1.529, "bond_order": 0.95, "charge": -0.08, "angle_from_the_leaving_atom": 83}], "other_changing_bonds": [{"atoms": "O7–H20", "length_ang": 1.185, "bond_order": 0.43}, {"atoms": "O9–H20", "length_ang": 1.231, "bond_order": 0.4}]}, "the products' complex"], "barrier_at_25_C_kJ_per_mol": {"ωB97M-V": 60.8, "PBE0-D3(BJ)": 55.2, "r²SCAN-D4": 53.5, "LC-ωPBE-D3(BJ)": 57.7, "ωB97M-V in C-PCM": 78.5}}, "net_reaction": {"about": "That bond's reaction with the neutral reagent, between separate molecules in the continuum with no explicit water, each at 1 mol/L but for water, which is pure. Against eight measured equilibria, ωB97M-V's net reactions are 28 kJ/mol (109%) too favourable for the four in which HF replaces a borate's OH, and 6 (47%) off on average for the rest.", "smiles": "O=P(O)(O)O + [OH][GeH2][SiH3] >> O + O=P(O)(O)[O][GeH2][SiH3]", "free_energy_at_25_C_kJ_per_mol": {"ωB97M-V": -13.9, "PBE0-D3(BJ)": -12.8, "r²SCAN-D4": -10.4, "LC-ωPBE-D3(BJ)": -15.5, "CCSD(T)": -14.5, "ωB97M-V in C-PCM": -11.0}, "energy_without_thermal_terms_by_ωB97M-V_kJ_per_mol": -33.5}, "other_saddles_or_held_points": {"about": "These are the structures' own B3LYP-D4 energies, with no thermal terms, above the reactants' complex. None is on the paths above.", "list": [{"between": ["the reactants' complex", "the products' complex"], "is_a_saddle": true, "energy_kJ_per_mol": 50.6, "changing_bonds_ang": ["Ge–O 3.12", "O–H 1.36", "O–H 1.10"]}]}, "starts_in_the_search": 8966, "series": ["Ge–OH, with H or SiH₃ on the centre, in which what changes is the number of SiH₃ groups on the centre", "GeH₂(SiH₃)–OH with each etchant"], "structures_ang": {"the separate cluster": ["O 0.934 -1.454 -1.025", "Ge 0.444 0.295 -0.756", "Si -0.856 0.219 1.249", "H 1.469 -1.551 -1.828", "H -0.347 0.748 -2.002", "H 1.740 1.126 -0.638", "H -2.026 -0.675 1.054", "H -1.332 1.587 1.578", "H -0.026 -0.295 2.367"], "the reactants' complex": ["Si 2.021 2.115 -0.051", "Ge -0.091 2.291 1.071", "O -1.396 1.817 -0.175", "O 0.684 -0.929 -0.428", "P -0.670 -1.522 -0.965", "O -0.686 -1.129 -2.481", "O -0.832 -2.987 -0.781", "O -1.834 -0.755 -0.229", "O 1.090 -1.436 2.067", "O -0.841 1.426 -2.830", "O -0.269 -3.782 1.803", "H 2.815 1.002 0.519", "H 1.803 1.908 -1.502", "H 2.758 3.389 0.155", "H -0.292 1.308 2.239", "H -0.479 3.720 1.493", "H -2.219 2.315 -0.038", "H 0.862 -1.089 0.566", "H -0.715 -0.122 -2.668", "H 0.614 -2.306 2.118", "H -1.717 0.251 -0.191", "H 0.573 -0.821 2.610", "H -1.016 1.701 -1.896", "H 0.022 1.810 -3.050", "H -0.487 -3.605 0.856", "H 0.299 -4.567 1.792"], "saddle 1": ["Si 1.329 -1.286 0.175", "Ge 0.645 0.546 1.540", "O 1.696 2.022 0.807", "O -3.313 -1.057 2.730", "P -2.225 -1.413 1.595", "O -2.460 -2.976 1.281", "O -2.534 -0.695 0.321", "O -0.892 -1.216 2.260", "O 0.823 2.307 -1.450", "O 2.572 1.159 -3.065", "O -1.386 0.885 -1.567", "H 2.453 -0.880 -0.713", "H 1.797 -2.393 1.047", "H 0.210 -1.765 -0.669", "H -0.670 1.286 1.312", "H 1.137 0.555 2.993", "H 2.651 1.852 0.790", "H -4.233 -1.099 2.419", "H -2.241 -3.564 2.024", "H 1.464 1.875 -2.092", "H 2.773 0.274 -2.719", "H 1.271 2.211 -0.414", "H 2.246 1.004 -3.967", "H -1.367 0.306 -2.344", "H -0.022 1.749 -1.466", "H -1.724 0.314 -0.828"], "intermediate 1": ["Si 1.807 -1.337 1.383", "Ge 1.481 -0.358 -0.769", "O 2.869 1.445 0.226", "O -2.158 -1.161 -2.063", "P -1.169 -1.896 -1.080", "O -1.397 -1.518 0.347", "O -1.427 -3.435 -1.386", "O 0.281 -1.697 -1.561", "O -1.507 1.108 1.030", "O -2.457 1.368 -1.536", "O 0.802 2.542 1.603", "H 1.055 -0.587 2.416", "H 1.357 -2.750 1.357", "H 3.254 -1.299 1.716", "H 0.559 0.842 -0.980", "H 2.595 -0.496 -1.809", "H 3.147 2.055 -0.474", "H -1.839 1.905 -2.057", "H -1.442 0.131 0.872", "H -2.326 -3.744 -1.179", "H -2.188 1.219 1.711", "H -0.002 1.998 1.422", "H -2.124 1.420 -0.605", "H -2.278 -0.165 -1.882", "H 0.937 2.476 2.561", "H 2.169 1.932 0.737"], "held point 1": ["Si 1.706 -1.395 1.459", "Ge 1.573 -0.658 -0.814", "O 3.363 1.783 0.858", "O -2.183 -1.178 -2.148", "P -1.222 -1.873 -1.121", "O -1.417 -1.417 0.284", "O -1.484 -3.421 -1.346", "O 0.239 -1.718 -1.621", "O -1.462 1.256 0.744", "O -2.271 1.387 -1.871", "O 0.818 2.535 1.646", "H 3.125 -1.350 1.892", "H 0.889 -0.536 2.344", "H 1.227 -2.797 1.516", "H 1.074 0.770 -1.068", "H 2.766 -1.012 -1.711", "H 3.440 2.014 -0.080", "H -2.254 -0.160 -2.062", "H -1.431 0.267 0.671", "H -2.381 -3.722 -1.119", "H -2.181 1.445 1.366", "H 0.027 2.034 1.331", "H -2.019 1.485 -0.918", "H -3.165 1.755 -1.943", "H 0.781 2.472 2.612", "H 2.439 2.029 1.098"], "the products' complex": ["Si 2.580 0.764 -0.043", "Ge 1.700 -1.020 -1.374", "O -1.270 -3.492 0.425", "O -0.084 -0.592 -1.744", "P -1.208 -0.203 -0.732", "O -2.241 -1.380 -0.694", "O -0.632 0.146 0.609", "O -2.054 0.936 -1.385", "O -0.392 2.730 1.429", "O -1.072 3.294 -1.135", "O 0.212 -1.976 2.123", "H 2.356 0.517 1.399", "H 4.039 0.853 -0.306", "H 1.928 2.026 -0.468", "H 2.251 -1.111 -2.805", "H 1.626 -2.404 -0.711", "H -0.683 -3.056 1.098", "H -0.669 -3.964 -0.173", "H -1.877 -2.247 -0.287", "H -1.106 2.936 2.051", "H -1.647 1.879 -1.334", "H -0.493 1.768 1.225", "H -0.261 3.417 -1.652", "H -0.776 3.234 -0.188", "H -0.167 -1.909 3.013", "H -0.061 -1.147 1.660"], "held point 2": ["Si 2.382 0.529 -1.261", "Ge 0.092 0.686 -1.923", "O -0.135 -0.960 -2.800", "O 0.962 0.445 1.578", "P 0.424 1.719 2.171", "O 0.162 2.689 0.897", "O -1.030 1.481 2.799", "O 1.236 2.435 3.201", "O -0.352 -1.723 1.062", "O -2.617 -0.157 1.411", "O -0.024 -2.829 -1.175", "H 2.625 -0.734 -0.529", "H 3.166 0.493 -2.526", "H 2.807 1.709 -0.477", "H -1.006 0.697 -0.853", "H -0.197 1.738 -3.010", "H -0.950 -0.990 -3.329", "H -0.103 -2.058 -1.915", "H -0.123 3.582 1.151", "H -1.641 0.908 2.249", "H -0.191 -2.329 1.801", "H 0.192 -0.888 1.254", "H -2.847 0.223 0.549", "H -1.927 -0.831 1.213", "H -0.146 -2.380 -0.233", "H -0.759 -3.454 -1.304"], "intermediate 2": ["Si -1.887 -2.482 1.502", "Ge 0.372 -1.866 1.063", "O 0.937 -3.859 2.162", "O -0.027 -0.114 0.076", "P -0.811 -0.006 -1.373", "O -1.456 -1.334 -1.564", "O 0.374 0.137 -2.423", "O -1.640 1.243 -1.327", "O -0.330 3.508 -0.812", "O 0.862 2.015 1.091", "O 1.508 2.523 -2.574", "H -1.971 -2.951 2.909", "H -2.285 -3.586 0.599", "H -2.774 -1.310 1.321", "H 1.205 -1.126 2.112", "H 1.156 -2.482 -0.094", "H 1.845 -4.139 1.957", "H 0.360 0.766 0.494", "H 0.904 -3.800 3.131", "H 0.795 1.051 -2.491", "H -0.870 4.309 -0.752", "H -0.943 2.749 -1.016", "H 1.826 2.069 1.005", "H 0.498 2.716 0.492", "H 1.452 2.899 -3.466", "H 0.900 3.069 -2.020"], "saddle 2": ["Si -2.093 2.139 -1.687", "Ge -0.697 1.890 0.229", "O -1.334 4.263 0.637", "O -2.437 -0.774 -0.084", "P -1.036 -1.273 0.014", "O -0.815 -1.835 1.491", "O -0.061 0.037 -0.050", "O -0.519 -2.254 -1.002", "O 2.296 -0.279 -0.477", "O 2.047 -2.861 -0.810", "O 1.477 -3.136 1.874", "H -1.870 1.007 -2.616", "H -1.749 3.409 -2.375", "H -3.513 2.186 -1.264", "H 0.711 2.493 0.226", "H -1.306 1.683 1.617", "H -2.191 4.332 1.089", "H -0.701 4.666 1.253", "H 0.057 -2.311 1.642", "H 1.099 -0.109 -0.244", "H 2.380 -1.269 -0.643", "H 2.808 -0.085 0.326", "H 1.070 -2.742 -0.992", "H 2.415 -3.405 -1.523", "H 1.856 -3.148 0.965", "H 2.106 -2.623 2.405"]}, "run_times": ["search by a learned potential (OrbMol-v2) plus a model of solvation (26 atoms): 776 s on 32 vCPUs (AMD EPYC).", "convergence of saddles, with the descents to their ends, by B3LYP-D4 in C-PCM water, in PySCF, 5 runs (26 atoms): 565 to 918 s each on 8 vCPUs (AMD EPYC, Intel Xeon).", "relaxation of the lowest candidates by B3LYP-D4 in C-PCM water, in PySCF, 5 runs (14 to 26 atoms): 252 to 516 s each on 8 vCPUs (AMD EPYC).", "vibrations by B3LYP-D4 in C-PCM water, in PySCF, 10 runs (14 to 26 atoms): 212 to 1,436 s each on 16 vCPUs (AMD EPYC, Intel Xeon).", "def2-TZVPD single points in PySCF, in four functionals in SMD water, and in ωB97M-V also in C-PCM and a vacuum, 14 runs (3 to 26 atoms): 18 to 1,445 s each on 4 vCPUs (AMD EPYC, Intel Xeon).", "search by a learned potential (OrbMol-v2) plus a model of solvation, 3 runs (3 to 9 atoms): 10 to 161 s each on 4 vCPUs (AMD EPYC).", "relaxation of the lowest candidates by B3LYP-D4 in C-PCM water, in PySCF, 4 runs (3 to 17 atoms): 17 to 276 s each on 4 vCPUs (AMD EPYC).", "vibrations by B3LYP-D4 in C-PCM water, in PySCF, 3 runs (3 to 9 atoms): 7 to 107 s each on 4 vCPUs (AMD EPYC).", "search by a learned potential (OrbMol-v2) plus a model of solvation, 2 runs (14 to 17 atoms): 111 to 428 s each on 16 vCPUs (AMD EPYC, Intel Xeon)."]}